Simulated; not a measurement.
{"formula": "Sr6YAl(BO3)6", "space_group": "R-3", "property": "point defect", "of": {"defect": "Sr vacancy"}, "method": {"name": "r²SCAN supercell at one k-point, searched from several starting structures in PBEsol, corrected for its size, and set against HSE06's band edges", "program": "VASP 6.6.1, with our DFT code for the band edges and the permittivity, and pydefect 0.10.1 for the correction"}, "notes": ["Charges from +4 to −2 were calculated, in a supercell of 128 atoms whose images lie 12.2 Å apart. There, at one mean-value k-point, away from Γ, VASP relaxed 67 defect structures with PBEsol, and then, with r²SCAN, the best at each charge that the defect held. A relaxation stops, often at its first step in the second functional, once it is predicted to gain under 4 meV more in the first or 8 meV in the second, and that gain is counted. One that runs out of steps may have up to 50 meV left. The size correction (after Kumagai and Oba) uses a static permittivity of 10.1 to 10.4 by axis.", "The remaining notes are on the crystal's structure and ground state.", "The gap in r²SCAN is typically 20 to 30% too narrow, by our tests."], "caution": "Some of these results are doubtful; see the notes after them.", "values": {"stable_charges": null, "transition_levels": null, "formation_energy_with_fermi_level_at_valence_band_top_eV": null, "formation_energy_with_fermi_level_in_mid_gap_eV": null}, "structure": {"cell": {"a": 12.164, "c": 9.089}, "sites": [["Sr", "18f", 0.042, 0.4725, 0.3045], ["Y", "3a", 0, 0, 0], ["Al", "3b", 0, 0, 0.5], ["B", "18f", 0.0573, 0.1901, 0.244], ["O", "18f", 0.0088, 0.2633, 0.195], ["O", "18f", 0.0312, 0.8701, 0.151], ["O", "18f", 0.0413, 0.1494, 0.3884]], "relaxed_in": "r²SCAN", "starting_structure": "a calculated one from the Materials Cloud three-dimensional crystals database, as copied in the data set Massive Atomic Diversity"}, "ground_state": {"method": "r²SCAN", "program": "our DFT code", "energy_above_hull_meV_per_atom": 0, "magnetic_order": "none"}, "notes_on_the_results": {"notes": ["The band edges are HSE06's, by our DFT code, 6.8 eV apart. Aligned by the mean electrostatic potential, HSE06's valence-band top lies 0.85 eV below r²SCAN's, and its conduction-band bottom 0.22 eV above r²SCAN's, whose gap is 5.75 eV with the supercell's settings. Unless it is said below, a deep level stays put while those edges move, so its depth changes by that edge's shift.", "The defect's levels aren't settled, since at a charge of +2 a run didn't finish or didn't settle.", "The study goes on without counting those runs of the defect, so none of the numbers below is settled. That leaves no calculated state at a charge of +2, though one there may be stable. It may lie far lower, so any formation energy below may be far too high, and any charge beyond those that were calculated is a guess. As the Fermi level rises through the gap, the defect's charge goes from 0 to −1, then −2. (0/−1) isn't settled: at a charge of 0, a further hole may well be held like the one before it, but this method can't show by how much. (−1/−2) lies 1.96 eV above the valence-band top and 4.86 eV below the conduction-band bottom: its hole traps itself on a pair of O that were 2.43 Å apart. That comes from the closed shell's own orbital, counted from the band edge, which avoids the self-interaction that spreads such a carrier. This level moves with that edge, so HSE06's shift is no part of its depth. It isn't known whether the defect can turn positive.", "At a charge of −2, its 9 nearest O (at first 2.52 to 2.83 Å away) move by up to 0.3 Å outwards, and its 3 nearest B (at first 2.89 to 3.02 Å away) move by under 0.05 Å on average. At a charge of −1 the defect has the trapped hole. It is shared by two O, which close from 2.43 to 2.30 Å and hold 62% and 25% of its orbital.", "Formation energy, not settled: 0.29 eV with the Fermi level in mid-gap (4.91 eV or less at the valence-band top and −6.53 eV at the conduction-band bottom), under the conditions of growth that favour the defect most, with a chemical potential, counted from the element at 0 K, of −5.87 eV for Sr, in equilibrium with O₂ gas at 1000 K and 1 bar, solid YBO₃ from the Materials Project, solid SrAlB₃O₇ (structure by analogy) and solid SrB₄O₇ from the Materials Project. Under the conditions that favour it least, it costs 3.95 eV more. Where the energy is below zero, the defect would form until it had moved the Fermi level.", "At a charge of −1 the defect can capture an electron from the conduction-band bottom, which frees 4.86 eV. Its luminescence isn't settled, since its levels aren't, so these numbers are only for information. The atoms then move, by 2.9 amu^½ Å in mass-weighted distance, and give 1.27 eV to phonons, so the emission peaks at 3.58 eV. Of that relaxation, 0.39 eV is the correction for the cell's size, mostly for the ions' polarisation beyond it. The motion and its forces are only those within the cell. By the forces that set off that motion, the phonons' mean energy is 79 meV, and so the Huang–Rhys factor is 16. That makes the band 0.75 eV wide at half its height in the cold, and 0.78 eV at 300 K. The two states' parabolas cross 2.5 eV up, which is the classical barrier to capture without light. Any error in HSE06's gap passes into these energies.", "At a charge of +3 at least one starting structure didn't settle, or rearranged the whole cell, and is left out. At a charge of 0 or above, the vacancy's holes can bond the anions around it in many ways. So further starting structures brought those anions together, or moved one towards the empty site. The most promising new structures, if any, were also relaxed in r²SCAN, and count where it finds them clearly lower. A still lower one isn't ruled out.", "These further numbers aren't settled. States at a charge of +3, +1 and 0 aren't counted, since this method can't put a further, loosely held hole on the same footing as the trapped first one. If they are counted, then by r²SCAN's own states, at +3, +1, 0, −1 and −2, without the trapped one, (+3/+1) lies 0.15 eV above the valence-band top, (+1/0) lies 0.54 eV above the valence-band top and (0/−1) lies 1.14 eV above the valence-band top."], "on_the_method": {"known_error": "This sort of defect wasn't checked systematically, but donors' levels deeper than 0.1 eV were 0.4 eV from measured ones on average, and anion vacancies' 0.6 eV; formation energies were 0.5 eV off for Schottky and Frenkel pairs, nearly all in halides, and a like calculation of neutral oxygen vacancies was 0.8 eV off."}}, "run_times": {"this_property": ["Our DFT code, r²SCAN single point (32 atoms, 3×3×3 k-mesh): 13 s on 4 vCPUs (AMD EPYC).", "Our DFT code, HSE06 single point with band energies (32 atoms, 3×3×3 k-mesh, bands at 1 k-point): 1.7 min on 16 vCPUs (Intel Xeon).", "Our DFT code, r²SCAN single point with band energies (32 atoms, 4×4×4 k-mesh, bands at 4 k-points): 12 s on 16 vCPUs (Intel Xeon).", "Our DFT code, r²SCAN DFPT Γ-point phonons, permittivity and Born charges with their ground state (32 atoms, 3×3×3 k-mesh, further k-points of its own for the field's response): 59 s on 16 vCPUs (AMD EPYC).", "pydefect, finite-size charge corrections, 51 runs: 1 to 5 s each on 4 vCPUs, summing to 1.9 min.", "Its runs, timed or not, include those on the perfect crystal, and any on an element, but not those behind its hull of competing phases."]}}